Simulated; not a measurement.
{"formula": "Rb2CeSb2O6", "space_group": "C2/m", "property": "orbital make-up of the electronic states", "method": {"name": "r²SCAN+rVV10, with Löwdin's projections of the states", "program": "our DFT code", "known_error": "In our tests on 61 crystals, our DFT code and VASP agreed within 0.05 eV on a centre and 1 point on a share nine times in ten, but another choice of orbitals often changes a share by 10 to 60% of itself, and typically moves a centre by 0.1 eV, or by 0.3 for an early metal's d and 0.7 for a metal's p."}, "notes": ["Our DFT code projects the states on free atoms' orbitals, made orthogonal by Löwdin's method, and our own script averages over energy, so counts and shares are approximate.", "A shell's centre is the mean energy of the middle 80% of its filled states, over all its element's atoms, and its marks are the means around their 10% and 90% points. Its count includes its share of the bonds, so a formally empty shell has one too.", "What a shell has below the lowest energy that is counted, as in the 2s bands of N, O and F, is left out, so its count can be short.", "Energies are from the valence-band top, and states are counted down to −12 eV, or −17 for Rb 4p and Sb 5s. A shell may have gaps between its marks, so its centre is a mean and needn't be a level. Weight in a distant band can pull a mark far out, and the centre too.", "The shares of the highest filled and the lowest empty state are means over any states that are degenerate with them. Those within 0.3 eV can differ, since a flatter band nearby can outweigh that state.", "The rest of the states lies in shells that aren't named, such as most elements' outer s, or in no orbital, as between the atoms. Most metals' empty p shells aren't projected on, so their neighbours' counts and shares take in part of that weight.", "The d shell of Ce is wide enough to take in part of the neighbours' states, so its weight in the filled states can be too high.", "These states are calculated without spin–orbit coupling, which would split Ce 4f, Rb 4p and Sb 5p.", "The remaining notes are on the crystal's structure and ground state.", "The gap in r²SCAN+rVV10 is typically 20 to 30% too narrow, by our tests."], "values": {"filled_shells": {"Rb 4p": {"electrons_per_atom": 6.0, "centre_eV": -9.24, "lower_mark_eV": -9.4, "upper_mark_eV": -9.1}, "Ce 5d": {"electrons_per_atom": 1.5, "centre_eV": -2.65, "lower_mark_eV": -5.9, "upper_mark_eV": -1.2}, "Ce 4f": {"electrons_per_atom": 0.9, "centre_eV": -1.46, "lower_mark_eV": -3.1, "upper_mark_eV": -0.3}, "Sb 5s": {"electrons_per_atom": 1.4, "centre_eV": -5.98, "lower_mark_eV": -8.5, "upper_mark_eV": -0.4}, "Sb 5p": {"electrons_per_atom": 1.7, "centre_eV": -2.73, "lower_mark_eV": -4.2, "upper_mark_eV": -0.4}, "O 2p": {"electrons_per_atom": 4.9, "centre_eV": -1.85, "lower_mark_eV": -4.3, "upper_mark_eV": -0.6}}, "shares_within_0.3_eV_of_the_valence_band_top_percent": {"O 2p": 58, "Sb 5p": 15, "Sb 5s": 13, "Ce 4f": 5, "Ce 5d": 1, "the rest": 6}, "shares_within_0.3_eV_of_the_conduction_band_bottom_percent": {"Ce 4f": 96, "O 2p": 3, "Sb 5p": 1, "the rest": 1}, "shares_of_the_highest_filled_state_percent": {"O 2p": 53, "Sb 5p": 19, "Sb 5s": 14, "Ce 4f": 8, "the rest": 6}, "shares_of_the_lowest_empty_state_percent": {"Ce 4f": 100}}, "structure": {"cell": {"a": 10.606, "b": 6.119, "c": 7.372, "beta": 93.78}, "sites": [["Rb", "4i", 0.3252, 0, 0.8282], ["Ce", "2a", 0, 0, 0], ["Sb", "4i", 0.3472, 0, 0.3044], ["O", "4i", 0.1841, 0, 0.1682], ["O", "8j", 0.0798, 0.2643, 0.8298]], "relaxed_in": "r²SCAN+rVV10", "starting_structure": "a calculated one from the Alexandria database"}, "ground_state": {"method": "r²SCAN+rVV10", "program": "our DFT code", "energy_above_hull_meV_per_atom": 69, "magnetic_order": "none"}, "notes_on_the_results": {"notes": ["The highest energy at which Rb 4p holds most of the states is −9.10 eV, and the next band begins 1.40 eV above that."]}, "run_times": {"this_property": ["Our DFT code, r²SCAN+rVV10 single point with density of states (11 atoms, 100 k-points, 968-point k-mesh for the density of states): 36 s on 16 vCPUs (Intel Xeon)."]}}